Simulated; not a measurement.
{"formula": "VO2", "space_group": "P-1", "property": "relaxed structure and formation energy", "method": {"name": "r²SCAN+U (U = 1 eV on V)", "program": "dft", "known_error": "On oxides and halides with a U in our tests, it missed measured formation enthalpies by 0.03 eV per atom and volumes by 1% on average. Its competing phases and elements may have used any of our builds. Put on one zero, their energies agreed within 0.13 meV per atom in nine of ten, but about one magnetic run in fifty ended in another state."}, "notes": ["A learned potential took the relaxation's first steps, and DFT finished it. No distortion of lower symmetry was looked for, except any that an order of spins or orbitals brings, so the crystal may be unstable against one.", "The hull is built from a list of measured and predicted phases of these elements, in the same method. Most of those were relaxed by a learned potential and then loosely by DFT, which in a few left the potential's cell as it was.", "The energies of the metals with a U, and of O₂, F₂ and Cl₂, each have a shift that is fitted to measured formation enthalpies.", "A label such as V1 counts that element's sites, in the structure's order.", "The formation energy is relative to V's fitted energy and O₂'s fitted energy.", "In our tests on six oxides and oxyhalides of Ti or V with one d electron, the gap in r²SCAN with a U was 0.1 to 0.7 eV too narrow in three, but about 0.8 too wide in the three whose measured gaps are only 0.1 to 0.2 eV.", "r²SCAN+U can choose the wrong magnetic order, or give one to a crystal that really has none.", "A U can give moments to a compound with one d electron that really has none, as it does the metal SrVO₃, and VO₂, whose ions really pair."], "caution": "Some of these results are doubtful; see the notes after them.", "values": {"formation_energy_eV_per_atom": -2.414, "energy_above_hull_meV_per_atom": 51, "band_gap_eV": 0.65, "gap_is_direct": true, "least_direct_gap_eV": 0.65, "density_g_per_cm3": 4.11, "volume_Å3_per_atom": 11.16, "magnetic_order": "ferromagnetic", "kind_of_order_is_decided_in_this_method": true, "net_moment_μB_per_formula_unit": 1.0, "dimensions_of_bonding": 3, "is_polar": false, "nearest_neighbours_Å": {"V–O": 1.72}, "neighbours": {"V1 and V2": "6 O at 1.72 to 2.06 Å [VO₆ octahedron, uneven bonds, angles 76 to 108°]", "V3": "6 O (5 at 1.75 to 1.99 and 1 at 2.28 Å)", "O1": "3 V (1 at 1.72, 1 at 1.94 and 1 at 2.28 Å, the nearest two 165° apart)", "O2 and O4": "3 V at 1.85 to 1.95 Å", "O3": "3 V (1 at 1.75, 1 at 2.04 and 1 at 2.06 Å)", "O5": "3 V (1 at 1.86, 1 at 1.98 and 1 at 1.99 Å)"}, "shortest_distances_of_other_pairs_Å": {"V–V": 2.9}, "lowest_mixture_of_other_formulas": [{"formula": "V8O15", "space_group": "P-1", "share_of_atoms": 0.548, "formation_energy_eV_per_atom": -2.483, "structure_is_from": "the Materials Project"}, {"formula": "V6O13", "space_group": "C2/m", "share_of_atoms": 0.452, "formation_energy_eV_per_atom": -2.405, "structure_is_from": "the Materials Project"}], "energy_above_that_mixture_meV_per_atom": 33}, "measured": ["Measured on VO2 (P21/c): band gap 0.6 eV (298 K).", "Measured on VO2 (phase not stated): band gap 0.6 eV (approximate value).", "Measured on V2O4 (P21/c): density 4.65 g/cm³.", "Measured on VO2 (P21/c): density 4.65 g/cm³ (specific gravity).", "Measured on VO2 (alpha, monoclinic, P21/c): formation enthalpy -717.6 kJ/mol (298 K).", "Measured on V2O4 (alpha, P21/c): formation enthalpy -1427.2 kJ/mol (298 K).", "Measured on VO2 (P21/c): formation enthalpy -713.8 kJ/mol (298 K, Kubaschewski thermochemical tables).", "Measured on VO2 (phase not stated): optical gap 0.6 eV (semiconducting low-temperature phase, approximate, gradual absorption edge, optical absorption).", "Measured on VO2 (P21/c): volume 9.84 Å³/atom (diffraction)."], "structure": {"cell": {"a": 5.208, "b": 5.362, "c": 7.161, "alpha": 81.48, "beta": 69.97, "gamma": 63.04}, "sites": [["V", "1a", 0, 0, 0], ["V", "2i", 0.2098, 0.5049, 0.6192], ["V", "2i", 0.4094, 0.0164, 0.2268], ["O", "2i", 0.0603, 0.7401, 0.8109], ["O", "2i", 0.1911, 0.1804, 0.777], ["O", "2i", 0.2229, 0.2995, 0.3925], ["O", "2i", 0.3792, 0.7168, 0.4096], ["O", "2i", 0.3921, 0.8261, 0.0184]], "relaxed_in": "r²SCAN+U (U = 1 eV on V)", "before_relaxation": {"source": "a calculated one from the Alexandria database", "space_group": "P-1", "cell": {"a": 5.353, "b": 5.41, "c": 7.248, "alpha": 82.45, "beta": 70.11, "gamma": 63}, "sites": [["V", "1a", 0, 0, 0], ["V", "2i", 0.2125, 0.4974, 0.6111], ["V", "2i", 0.4077, 0.0085, 0.2193], ["O", "2i", 0.048, 0.7591, 0.8069], ["O", "2i", 0.1921, 0.1879, 0.7862], ["O", "2i", 0.2198, 0.2962, 0.3988], ["O", "2i", 0.3826, 0.7103, 0.4074], ["O", "2i", 0.4092, 0.8152, 0.0114]]}}, "notes_on_the_results": {"notes": ["Through their 6 O, V1 and V2 each share edges with 4 V, and corners with 4 V (V–O–V 150 to 165°). Through its 6 O, V3 shares edges with 5 V, and corners with 2 V (V–O–V 150 to 161°).", "The crystal lies 51 meV per atom above another structure of this formula, one from our own calculations in space group P2_1/c. That structure has a formation energy of −2.465 eV per atom and 9.8 Å³ per atom, and is listed with 12 atoms in its primitive cell. On its own mesh of k-points, that structure's gap is 0.6 eV in r²SCAN+U (a full calculation may find another magnetic order, and a gap that differs by about 1 eV).", "Another structure of this formula, a measured one (COD 3000344) in space group P2_1/c, lies 42 meV per atom below the crystal.", "Occupations of the d shells' natural orbitals, out of 1 for each spin, with U = 1 eV on V: V1, majority 0.93, 0.38, 0.30, 0.26, 0.20 and minority 0.33, 0.28, 0.17, 0.15, 0.12; V2, majority 0.95, 0.35, 0.30, 0.29, 0.26 and minority 0.29, 0.27, 0.18 × 2, 0.10; V3, majority 0.97, 0.34, 0.31, 0.29, 0.25 and minority 0.29, 0.27, 0.20, 0.19, 0.09.", "The electrons with a U may settle in several states, and this is the lowest that a search found in this cell.", "The band gap is direct, at Γ. Both edges of the gap belong to the majority spin."]}, "run_times": {"relaxation_and_ground_state": ["The learned potential PET-OMat, first guess at the structure, which DFT may not use (15 atoms): 10 s on 4 vCPUs (AMD EPYC).", "r²SCAN+U single point, 46 runs (spin-polarised): from 10 s (15 atoms, 60 k-points) to 83 s (60 atoms, 64 k-points) on 16 vCPUs (AMD EPYC), summing to 16 min.", "r²SCAN+U single point, 3 runs (15 atoms, light settings): from 12 s (120 k-points) to 15 s (32 k-points, spin-polarised) on 4 vCPUs (AMD EPYC), summing to 39 s.", "r²SCAN+U search for the lowest filling of the orbitals, 2 runs (15 atoms, 18 k-points, spin-polarised, light settings): 16 to 60 s each on 4 vCPUs (AMD EPYC).", "r²SCAN+U relaxation, 3 runs (spin-polarised): from 58 s (30 atoms, 60 k-points, 8 steps) to 2.1 min (15 atoms, 245 k-points, 15 steps) on 16 vCPUs (AMD EPYC), summing to 5.0 min.", "r²SCAN+U single point with band energies, 2 runs (15 atoms, 256 k-points, spin-polarised): 17 s (bands at 22 k-points) and 42 s (bands at 385 k-points) on 16 vCPUs (AMD EPYC).", "Together these used 6.0 vCPU-hours."]}}